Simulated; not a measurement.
{"formula": "Ni2VSn", "space_group": "C2/m", "property": "magnetic ordering temperature, exchange couplings and magnons", "method": {"name": "r²SCAN linear response, with a classical Monte Carlo", "program": "The DFT code and UppASD 6.0.2"}, "notes": ["The spins are turned slightly, with all the electrons free to relax, and the energy is mapped on E = −Σ J e·e over pairs of unit vectors, so a positive J favours parallel spins.", "The model leaves out anisotropy, which can hold a collinear order against a small gain.", "The Curie–Weiss temperature is much rougher than an ordering temperature, and can have the wrong sign where couplings compete.", "A coupling's neighbours are the number of such pairs that an atom of its first site has, on average.", "The values leave out spin–orbit coupling.", "The remaining notes are on the crystal's structure and ground state.", "r²SCAN can give a metal moments that are too large, or that the real one lacks, and can choose the wrong order."], "caution": "Some of these results are doubtful; see the notes after them.", "structure": {"cell": {"a": 7.55, "b": 4.149, "c": 7.574, "beta": 113.27}, "sites": [["Ni", "4i", 0.1224, 0, 0.3716], ["Ni", "4i", 0.3746, 0, 0.1251], ["V", "4i", 0.2513, 0, 0.7503], ["Sn", "2a", 0, 0, 0], ["Sn", "2d", 0, 0.5, 0.5]], "relaxed_in": "r²SCAN", "starting_structure": "a measured one from the Crystallography Open Database"}, "values": {"neel_temperature_K": null, "mean_field_temperature_K": null, "curie_weiss_temperature_K": -137, "model_keeps_the_order": false, "magnon_bandwidth_meV": null, "mean_spins_with_what_they_induce_μB": {"V": 1.8}, "chief_couplings": [{"pair": "V–V", "distance_Å": 4.15, "neighbours": 3, "spins": "parallel", "J_meV": 10.0}, {"pair": "V–V", "distance_Å": 4.17, "neighbours": 1, "spins": "opposed", "J_meV": 7.4}, {"pair": "V–V", "distance_Å": 4.31, "neighbours": 2, "spins": "opposed", "J_meV": -9.9}, {"pair": "V–V", "distance_Å": 4.31, "neighbours": 4, "spins": "opposed", "J_meV": -6.4}, {"pair": "V–V", "distance_Å": 4.31, "neighbours": 2, "spins": "parallel", "J_meV": -2.4}, {"pair": "V–V", "distance_Å": 5.87, "neighbours": 2, "spins": "parallel", "J_meV": -9.9}, {"pair": "V–V", "distance_Å": 5.88, "neighbours": 2, "spins": "opposed", "J_meV": -5.6}, {"pair": "V–V", "distance_Å": 6.3, "neighbours": 1, "spins": "opposed", "J_meV": -2.1}, {"pair": "V–V", "distance_Å": 7.29, "neighbours": 6, "spins": "33% opposed", "J_meV": -1.2}, {"pair": "V–V", "distance_Å": 7.29, "neighbours": 4, "spins": "half opposed", "J_meV": 0.4}, {"pair": "V–V", "distance_Å": 7.29, "neighbours": 6, "spins": "67% opposed", "J_meV": -0.3}]}, "ground_state": {"method": "r²SCAN", "program": "dft", "energy_above_hull_meV_per_atom": 84, "magnetic_order": "antiferromagnetic"}, "notes_on_the_results": {"notes": ["In this calculation it is a metal.", "All of one atom's couplings add up to: V +55.6 meV. In such a sum each counts as positive where it favours this order. The model fades them out between 12 and 24 Å, and each sum is of the faded ones, though the chief couplings are given whole. In the model, parallel spins lie 45 meV per spin above this order, with the structure held.", "Cooled in UppASD, the model ends in another collinear order, 4.9 meV per spin below this order. That gain is 14.9% of the cooled state's energy. In that state the V–V pairs at 4.17 Å that are opposed in this order have a mean cosine of +1.00, and the V–V pairs at 5.88 Å that are opposed in this order have a mean cosine of +1.00.", "In a classical Monte Carlo (UppASD) the cooled state orders at 158 K, against 253 K in mean field. Since that state isn't the collinear order that was calculated, neither of its temperatures is given as a value. Couplings from small turns may not hold so far from the calculated order, so they suggest only that turning some spins would lower it.", "The response is on a k-mesh of 432 points, with a smearing of 0.1 eV.", "A metal's distant couplings converge slowly. In our test on 142 metals of up to 16 atoms, by the force theorem, a k-mesh 1.5 times as fine, with the couplings faded out by 36 Å, changed the mean-field temperature by a median 1%. It changed those stiffnesses and magnon speeds that we would give as values by a median 3%, and one in ten by over 14%, and it reversed the order's stability against small turns in 9 of the metals.", "The remaining notes are on the crystal's structure and ground state.", "The crystal's structure is within 0.1 Å of space group I4/mmm.", "The crystal's relaxation began in space group Fm-3m with 4 atoms in the primitive cell, and didn't keep that symmetry."]}, "run_times": {"this_property": ["r²SCAN single point (16 atoms, 80 k-points, spin-polarised, light settings): 7 s on 16 vCPUs (AMD EPYC).", "r²SCAN single point with exchange couplings (16 atoms, 432 k-points, spin-polarised): 17 min on 16 vCPUs (Intel Xeon).", "UppASD, classical Heisenberg Monte Carlo temperature scan with the model's ground state (4 spins and 2,116 couplings per cell, supercells of some thousands of spins): 12 min on 2 vCPUs (AMD EPYC).", "Together these used 4.9 vCPU-hours."]}}